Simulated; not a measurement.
{"formula": "FeSb2F8", "space_group": "P-1", "property": "Mössbauer parameters", "of": {"nucleus": "121Sb"}, "method": {"name": "r²SCAN+rVV10", "program": "dft", "known_error": "In our tests its isomer shifts missed 16 measured ones by 0.5 mm/s on average, and its quadrupole couplings missed 83 measured ones of various elements, three of them Sb's, by 10% in the median."}, "notes": ["The parameters are for atoms at rest. Velocities are for the γ ray of 37.13 keV. They are calculated without the U, on the structure and in the magnetic order that r²SCAN+U+rVV10 gave. The coupling is eQVzz, for the ground level's tabulated quadrupole moment Q of −543 mb (Stone, IAEA, INDC(NDS)-0833, 2021).", "The hyperfine field rests on the calculated magnetic order, leaves out its orbital and dipolar parts, and isn't given as a value. At Sb in Pd₂MnSb it was 15% too large (Phys. Rev. C 13, OSTI 7362589).", "The isomer shift is against InSb, from the density at the nucleus by a straight line that is fitted to the measured shifts of 16 sites. In our tests that line put InSb itself at +0.47 mm/s, and not at zero. How well it ranks similar crystals hasn't been tested.", "Spin–orbit coupling is left out, which can move the gradients at and beside Sb. In our tests it moved some heavy elements' by next to nothing, and Bi's in Bi₂Se₃ by over half.", "The gradients are those of the magnetic state, whose order, uneven filling of the orbitals or slight distortion can give a site a gradient or an asymmetry that the structure's symmetry forbids.", "The remaining notes are on the crystal's structure and ground state.", "In our tests on five chlorides and bromides, the gap in r²SCAN with a U was up to 1.5 eV too narrow. We have tested no fluoride, whose gap may be several eV too narrow.", "r²SCAN+U+rVV10 can choose the wrong magnetic order, or give one to a crystal that really has none.", "With a U, an order of the d orbitals can distort a crystal far more than it really does."], "caution": "The crystal's structure or ground state is in some doubt; see the notes after the results.", "structure": {"cell": {"a": 5.102, "b": 5.735, "c": 5.905, "alpha": 73.57, "beta": 74.88, "gamma": 77.75}, "sites": [["Fe", "1a", 0, 0, 0], ["Sb", "2i", 0.314, 0.34, 0.3344], ["F", "2i", 0.0926, 0.6309, 0.5861], ["F", "2i", 0.2233, 0.6396, 0.0537], ["F", "2i", 0.2405, 0.0575, 0.6688], ["F", "2i", 0.2762, 0.1209, 0.1432]], "relaxed_in": "r²SCAN+U+rVV10 (U = 2.5 eV on Fe)", "starting_structure": "a calculated one from the Alexandria database"}, "values": {"sites": {"Sb": {"isomer_shift_mm_per_s": -7.43, "quadrupole_coupling_mm_per_s": 13.71, "Vzz_1e21_V_per_m2": -31.3, "asymmetry": 0.11, "Vzz_axis": "at 50° to its shortest bond (to F)", "contact_hyperfine_field_T": null}}}, "ground_state": {"method": "r²SCAN+U+rVV10", "program": "dft", "energy_above_hull_meV_per_atom": 24, "magnetic_order": "antiferromagnetic"}, "notes_on_the_results": {"notes": ["At Sb the calculation gives a contact hyperfine field of size 2.0 T.", "By Löwdin's projections, Sb's valence shell holds 1.80 s and 1.47 p electrons, of which the p orbital along the axis of Vzz holds 0.63 electrons, and the two across it 0.42 each on average. These counts move charge from anions to cations, so they compare only between sites with like neighbours, and to about 0.03 electron. In our tests such counts followed large changes of a gradient, but not always those of about 10%. In a few test crystals an s electron was worth about −19 mm/s of shift, and a p electron +1.", "The remaining notes are on the crystal's structure and ground state.", "The crystal's relaxation began in space group C2/m with 11 atoms in the primitive cell, and didn't keep that symmetry.", "The electrons with a U may settle in several states, and this is the lowest that a search found in this cell."]}, "run_times": {"this_property": ["r²SCAN+rVV10 single point, 3 runs (22 atoms, spin-polarised): from 34 s (32 k-points) to 77 s (144 k-points) on 16 vCPUs (AMD EPYC), summing to 3.0 min.", "r²SCAN+rVV10 single point with electric field gradients (22 atoms, 144 k-points, spin-polarised): 65 s on 16 vCPUs (AMD EPYC).", "Together these used 66 vCPU-minutes."]}}